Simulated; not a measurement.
{"formula": "Pb6Sb6S17", "space_group": "P2_12_12", "property": "relaxed structure and formation energy", "method": {"name": "r²SCAN", "program": "dft", "known_error": "On compounds other than oxides and halides in our tests, it missed measured formation enthalpies by 0.06 eV per atom and volumes by 1.6% on average. Its competing phases and elements may have used any of our builds. Put on one zero, their energies agreed within 0.13 meV per atom in nine of ten, but about one magnetic run in fifty ended in another state."}, "notes": ["The values with spin–orbit coupling rest on a further run, with no atom moved. All the others leave it out. In our tests on four compounds of Pb, formation energies lay 0.12 eV per atom below measured enthalpies on average without the coupling, and 0.03 below with it.", "The hull is built from a list of measured and predicted phases of these elements, in the same method. Most of those were relaxed by a learned potential and then loosely by DFT, which in a few left the potential's cell as it was.", "Without spin–orbit coupling, which lowers free atoms of Tl, Pb, Bi and Po, the cohesive energy is too high.", "A label such as Pb1 counts that element's sites, in the structure's order.", "The formation energy is relative to fcc Pb, rhombohedral Sb and orthorhombic S₈.", "Our list of phases has no other structure of this formula, so none was compared."], "caution": "Some of these results are doubtful; see the notes after them.", "structure": {"cell": {"a": 15.634, "b": 23.186, "c": 4.06}, "sites": [["Pb", "4c", 0.0763, 0.1275, -0.0108], ["Pb", "4c", 0.1939, 0.2925, -0.0041], ["Pb", "4c", 0.1969, 0.9628, 0.9911], ["Sb", "4c", 0.0435, 0.7374, 0.4382], ["Sb", "4c", 0.074, 0.4265, 0.4392], ["Sb", "4c", 0.1745, 0.5989, 0.4896], ["S", "2a", 0, 0, 0.7704], ["S", "4c", 0.0309, 0.3447, 1.0289], ["S", "4c", 0.0426, 0.93, 0.4949], ["S", "4c", 0.1015, 0.2211, 0.4962], ["S", "4c", 0.0867, 0.8064, 0.0094], ["S", "4c", 0.1264, 0.4999, 1.0274], ["S", "4c", 0.1874, 0.0523, 0.4834], ["S", "4c", 0.2168, 0.3833, 0.5068], ["S", "4c", 0.2183, 0.6625, 0.016]], "relaxed_in": "r²SCAN", "before_relaxation": {"source": "a measured one from the Crystallography Open Database", "space_group": "P2_12_12", "cell": {"a": 15.328, "b": 23.054, "c": 4.04}, "sites": [["Pb", "4c", 0.0807, 0.1261, 0], ["Pb", "4c", 0.182, 0.295, 0.0012], ["Pb", "4c", 0.1972, 0.9617, 0.999], ["Sb", "4c", 0.0605, 0.7437, 0.46], ["Sb", "4c", 0.0645, 0.4304, 0.489], ["Sb", "4c", 0.1751, 0.6037, 0.49], ["S", "2a", 0, 0, 0.762], ["S", "4c", 0.0173, 0.351, 0.991], ["S", "4c", 0.0456, 0.9301, 0.511], ["S", "4c", 0.0907, 0.222, 0.504], ["S", "4c", 0.1015, 0.8115, 0.034], ["S", "4c", 0.1216, 0.5066, 0.994], ["S", "4c", 0.1878, 0.0528, 0.506], ["S", "4c", 0.2065, 0.3849, 0.477], ["S", "4c", 0.2306, 0.6682, 0.028]]}}, "values": {"formation_energy_eV_per_atom": -0.437, "energy_above_hull_meV_per_atom": 10, "cohesive_energy_eV_per_atom": 3.28, "band_gap_eV": 1.17, "gap_is_direct": true, "least_direct_gap_eV": 1.17, "density_g_per_cm3": 5.68, "volume_Å3_per_atom": 25.37, "magnetic_order": "none", "formation_energy_with_spin_orbit_eV_per_atom": -0.378, "band_gap_with_spin_orbit_eV": 1.08, "least_direct_gap_with_spin_orbit_eV": 1.08, "dimensions_of_bonding": 3, "is_polar": false, "nearest_neighbours_Å": {"S–S": 2.08, "Sb–S": 2.42, "Pb–S": 2.82}, "neighbours": {"Pb1": "9 S at 2.98 to 3.31 Å", "Pb2": "6 S at 2.82 to 3.31 Å [1 more S at 3.45 Å]", "Pb3": "8 S at 2.89 to 3.32 Å", "Sb1": "5 S (2 at 2.46 to 2.47, 2 at 2.78 to 2.90 and 1 at 3.28 Å, the nearest two 94° apart) [1 more S at 3.66 Å]", "Sb2": "5 S (3 at 2.46 to 2.61 and 2 at 3.04 to 3.13 Å)", "Sb3": "5 S (3 at 2.42 to 2.69 and 2 at 3.06 to 3.26 Å)", "S1": "2 S at 2.08 Å (115° apart) and 4 Pb (2 at 3.31 and 2 at 3.32 Å)", "S2": "4 Sb (2 at 2.61 to 2.78 and 2 at 3.13 to 3.28 Å) and 1 Pb at 2.82 Å", "S3": "1 S at 2.08 Å and 4 Pb at 3.04 to 3.25 Å", "S4, S7 and S8": "1 Sb at 2.42 to 2.47 Å and 4 Pb at 2.89 to 3.20 Å", "S5": "2 Sb at 2.46 and 2.90 Å and 1 Pb at 2.98 Å", "S6": "4 Sb (1 at 2.52 and 3 at 3.04 to 3.26 Å) and 1 Pb at 2.90 Å", "S9": "2 Sb at 2.52 and 2.69 Å (103° apart) and 2 Pb at 3.31 Å"}, "shortest_distances_of_other_pairs_Å": {"Sb–Sb": 3.82}, "lowest_mixture_of_other_formulas": [{"formula": "Pb9Sb8S21", "space_group": "C2/c", "share_of_atoms": 0.737, "formation_energy_eV_per_atom": -0.49, "structure_is_from": "the Materials Project"}, {"formula": "Pb5Sb8S17", "space_group": "C2/c", "share_of_atoms": 0.194, "formation_energy_eV_per_atom": -0.441, "structure_is_from": "the Materials Project"}, {"formula": "S", "share_of_atoms": 0.069}], "energy_above_that_mixture_meV_per_atom": 10}, "measured": ["Measured at an unlisted temperature: a = 15.328 Å, b = 23.054 Å and c = 4.040 Å (Orlandi et al., European Journal of Mineralogy, 2002; COD 9005553). The relaxed volume is 3.1% larger. In the measured cell, the relaxed fractional coordinates put the farthest atom 0.31 Å from its measured place.", "Measured on Pb6Sb6S14(S3) (moëloite, orthorhombic, P2221): density 5.86 g/cm³ (calculated from X-ray cell).", "Measured: volume 24.61 Å³/atom (diffraction)."], "notes_on_the_results": {"notes": ["DFT reaches this structure both by itself and after a learned potential has taken the relaxation's first steps. No distortion of lower symmetry was looked for, except any that an order of spins or orbitals brings, so the crystal may be unstable against one.", "Through its 9 S, Pb1 shares faces with 5 Pb, edges with 4 Sb, and corners with 7 Pb. Through its 6 S, Pb2 shares a face with 1 Pb, edges with 3 Pb and 4 Sb, and corners with 4 Pb (Pb–S–Pb 157 to 160°) and 2 Sb. Through its 8 S, Pb3 shares faces with 4 Pb, edges with 1 Pb and 4 Sb, and corners with 7 Pb. Through its 5 S, Sb1 shares edges with 4 Pb and 3 Sb, and corners with 2 Sb (Sb–S–Sb 164 to 169°). Through its 5 S, Sb2 shares edges with 4 Pb and 4 Sb, and corners with 4 Sb (Sb–S–Sb 164 to 174°). Through its 5 S, Sb3 shares edges with 4 Pb and 3 Sb, and corners with 2 Pb and 2 Sb (Sb–S–Sb 165 to 174°).", "The relaxed crystal is itself among the listed phases, one from the Materials Project, and the Materials Project or the COD lists a sample in its space group.", "No moments survive from a start with parallel spins.", "The band gap is direct, at Γ.", "Without spin–orbit coupling, a narrow gap in r²SCAN of a compound of Sb, Te, Hg or Tl can be too wide as well as too narrow."]}, "run_times": {"relaxation_and_ground_state": ["The learned potential PET-MAD, first guess at the structure, which DFT may not use (58 atoms): 14 s on 4 vCPUs (AMD EPYC).", "r²SCAN single point, 2 runs (58 atoms, 8 k-points, spin-polarised): 28 s each on 16 vCPUs (AMD EPYC).", "r²SCAN single point (58 atoms, 6 k-points): 95 s on 4 vCPUs (Intel Xeon).", "r²SCAN relaxation, 4 runs (58 atoms): from 22 s (8 k-points, 8 steps) to 2.6 min (8 k-points, 11 steps) on 16 vCPUs, summing to 4.3 min.", "r²SCAN single point with band energies, 2 runs (58 atoms, 8 k-points): 25 s (bands at 8 k-points) and 73 s (bands at 30 k-points) on 16 vCPUs (AMD EPYC).", "r²SCAN+SOC single point with band energies (58 atoms, 6 k-points, bands at 11 k-points): 2.8 min on 16 vCPUs (AMD EPYC).", "Together these used 2.7 vCPU-hours."]}}